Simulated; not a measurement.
{"series": "Permittivity and gap: perovskite CaHfO₃, as a (001) film under biaxial strain", "what_changes": "the strain", "about": "These values are gathered from the members' own records, and the series may have further members that aren't given here. A pair of members is compared in the methods that have both. The methods disagree on it if two put it in opposite orders, each by more than any stated margin, and it's otherwise too close to tell if one is within that margin. Signs are counted likewise. A percentage is null where the mean size is within the margin. Agreement between methods doesn't show that they're right.", "quantities": [{"quantity": "1000 over the static permittivity normal to the film", "methods_and_checks": ["DFT in VASP at 0 K, in small ordered cells, from structures that the learned potential PET-MAD proposed. Each functional has its own relaxations. A ferroelectric cell's permittivity is that of one frozen domain. So a dopant or strain that makes it more polar can lower it here, and yet raise it at room temperature, by bringing the Curie point nearer. No such permittivity has a check against measurements. Of the checks against measurements that bear on such cells, r²SCAN+rVV10 passed 2 and missed 1, as the members' records say."], "members": [{"member": "−3%", "r²SCAN+rVV10": 32.4, "PBEsol": 28.7, "LDA": 30.7}, {"member": "−2%", "r²SCAN+rVV10": 36.7, "PBEsol": 33.2, "LDA": 35.4}, {"member": "−1%", "r²SCAN+rVV10": 40.1, "PBEsol": 36.6, "LDA": 39.1}, {"member": "0%", "note": "Its own record lists a doubt.", "r²SCAN+rVV10": 42.6, "PBEsol": 39.1, "LDA": 41.8}, {"member": "+1%", "r²SCAN+rVV10": 44.6, "PBEsol": 40.8, "LDA": 43.7}, {"member": "+2%", "r²SCAN+rVV10": 45.8, "PBEsol": 42.1, "LDA": 45.2}, {"member": "+3%", "r²SCAN+rVV10": 46.5, "PBEsol": 42.8, "LDA": 46.1}], "agreement": {"margin": 0.5, "all methods": {"on_each_member's_sign": {"agree": 7, "disagree": 0}, "on_each_pair's_order": {"agree": 21, "disagree": 0}}, "PBEsol against r²SCAN+rVV10": {"on_each_member's_sign": {"agree": 7, "disagree": 0}, "on_each_pair's_order": {"agree": 21, "disagree": 0}, "mean_difference": -3.63, "mean_absolute_difference_as_percent_of_the_mean_size": 8.8, "mean_absolute_difference_in_changes_between_members_as_percent_of_their_mean_size": 2.3}, "LDA against r²SCAN+rVV10": {"on_each_member's_sign": {"agree": 7, "disagree": 0}, "on_each_pair's_order": {"agree": 21, "disagree": 0}, "mean_difference": -0.957, "mean_absolute_difference_as_percent_of_the_mean_size": 2.3, "mean_absolute_difference_in_changes_between_members_as_percent_of_their_mean_size": 8.5}}}, {"quantity": "1000 over the mean static permittivity", "methods_and_checks": ["DFT in VASP at 0 K, in small ordered cells, from structures that the learned potential PET-MAD proposed. Each functional has its own relaxations. A ferroelectric cell's permittivity is that of one frozen domain. So a dopant or strain that makes it more polar can lower it here, and yet raise it at room temperature, by bringing the Curie point nearer. No such permittivity has a check against measurements. Of the checks against measurements that bear on such cells, r²SCAN+rVV10 passed 2 and missed 1, as the members' records say."], "members": [{"member": "−3%", "r²SCAN+rVV10": 38.9, "PBEsol": 34.5, "LDA": 35.4}, {"member": "−2%", "r²SCAN+rVV10": 39.9, "PBEsol": 35.9, "LDA": 37.5}, {"member": "−1%", "r²SCAN+rVV10": 39.0, "PBEsol": 35.1, "LDA": 37.0}, {"member": "0%", "note": "Its own record lists a doubt.", "r²SCAN+rVV10": 36.6, "PBEsol": 32.4, "LDA": 34.5}, {"member": "+1%", "r²SCAN+rVV10": 32.7, "PBEsol": 28.3, "LDA": 30.3}, {"member": "+2%", "r²SCAN+rVV10": 27.4, "PBEsol": 23.0, "LDA": 24.8}, {"member": "+3%", "r²SCAN+rVV10": 19.9, "PBEsol": 14.6, "LDA": 15.9}], "agreement": {"margin": 0.5, "all methods": {"on_each_member's_sign": {"agree": 7, "disagree": 0}, "on_each_pair's_order": {"agree": 19, "disagree": 0, "too_close_to_tell": 2}}, "PBEsol against r²SCAN+rVV10": {"on_each_member's_sign": {"agree": 7, "disagree": 0}, "on_each_pair's_order": {"agree": 20, "disagree": 0, "too_close_to_tell": 1}, "mean_difference": -4.37, "mean_absolute_difference_as_percent_of_the_mean_size": 13.1, "mean_absolute_difference_in_changes_between_members_as_percent_of_their_mean_size": 5.8}, "LDA against r²SCAN+rVV10": {"on_each_member's_sign": {"agree": 7, "disagree": 0}, "on_each_pair's_order": {"agree": 19, "disagree": 0, "too_close_to_tell": 2}, "mean_difference": -2.71, "mean_absolute_difference_as_percent_of_the_mean_size": 8.1, "mean_absolute_difference_in_changes_between_members_as_percent_of_their_mean_size": 10.1}}}, {"quantity": "the permittivity between fields of ±1 MV/cm normal to the film", "methods_and_checks": ["DFT in VASP at 0 K, in small ordered cells, from structures that the learned potential PET-MAD proposed. Each functional has its own relaxations. For such cells it has no check against measurements."], "members": [{"member": "−3%", "r²SCAN+rVV10": 30.8, "PBEsol": 34.9, "LDA": 32.6}, {"member": "−2%", "r²SCAN+rVV10": 27.2, "PBEsol": 30.1, "LDA": 28.3}, {"member": "−1%", "r²SCAN+rVV10": 24.8, "PBEsol": 27.4, "LDA": 25.6}, {"member": "0%", "note": "Its own record lists a doubt.", "r²SCAN+rVV10": 23.4, "PBEsol": 25.6, "LDA": 23.9}, {"member": "+1%", "r²SCAN+rVV10": 22.4, "PBEsol": 24.5, "LDA": 22.9}, {"member": "+2%", "r²SCAN+rVV10": 21.8, "PBEsol": 23.7, "LDA": 22.1}, {"member": "+3%", "r²SCAN+rVV10": 21.5, "PBEsol": 23.4, "LDA": 21.7}], "agreement": {"margin": 0.9, "all methods": {"on_each_member's_sign": {"agree": 7, "disagree": 0}, "on_each_pair's_order": {"agree": 18, "disagree": 0, "too_close_to_tell": 3}}, "PBEsol against r²SCAN+rVV10": {"on_each_member's_sign": {"agree": 7, "disagree": 0}, "on_each_pair's_order": {"agree": 18, "disagree": 0, "too_close_to_tell": 3}, "mean_difference": 2.53, "mean_absolute_difference_as_percent_of_the_mean_size": 10.3, "mean_absolute_difference_in_changes_between_members_as_percent_of_their_mean_size": 22.1}, "LDA against r²SCAN+rVV10": {"on_each_member's_sign": {"agree": 7, "disagree": 0}, "on_each_pair's_order": {"agree": 18, "disagree": 0, "too_close_to_tell": 3}, "mean_difference": 0.743, "mean_absolute_difference_as_percent_of_the_mean_size": 3.0, "mean_absolute_difference_in_changes_between_members_as_percent_of_their_mean_size": 16.3}}}, {"quantity": "the gap, in eV", "methods_and_checks": ["DFT in VASP at 0 K, in small ordered cells, from structures that the learned potential PET-MAD proposed. Each functional has its own relaxations, but for the hybrids and any G₀W₀, which are on the r²SCAN+rVV10 structures. Of the checks against measurements that bear on such cells, HSE06 passed 1 and missed none, as the members' records say."], "members": [{"member": "−3%", "r²SCAN+rVV10": 5.0, "PBEsol": 4.39, "LDA": 4.35, "HSE06": 6.14, "dielectric-dependent hybrid": 6.65}, {"member": "−2%", "r²SCAN+rVV10": 5.03, "PBEsol": 4.42, "LDA": 4.39, "HSE06": 6.16, "dielectric-dependent hybrid": 6.68}, {"member": "−1%", "r²SCAN+rVV10": 5.05, "PBEsol": 4.44, "LDA": 4.41, "HSE06": 6.17, "dielectric-dependent hybrid": 6.69}, {"member": "0%", "note": "Its own record lists a doubt.", "r²SCAN+rVV10": 5.05, "PBEsol": 4.45, "LDA": 4.43, "HSE06": 6.17, "dielectric-dependent hybrid": 6.69}, {"member": "+1%", "r²SCAN+rVV10": 5.04, "PBEsol": 4.44, "LDA": 4.42, "HSE06": 6.15, "dielectric-dependent hybrid": 6.68}, {"member": "+2%", "r²SCAN+rVV10": 4.96, "PBEsol": 4.37, "LDA": 4.35, "HSE06": 6.1, "dielectric-dependent hybrid": 6.62}, {"member": "+3%", "r²SCAN+rVV10": 4.85, "PBEsol": 4.26, "LDA": 4.25, "HSE06": 6.0, "dielectric-dependent hybrid": 6.51}], "agreement": {"margin": 0.02, "all methods": {"on_each_member's_sign": {"agree": 7, "disagree": 0}, "on_each_pair's_order": {"agree": 12, "disagree": 0, "too_close_to_tell": 9}}, "PBEsol against r²SCAN+rVV10": {"on_each_member's_sign": {"agree": 7, "disagree": 0}, "on_each_pair's_order": {"agree": 14, "disagree": 0, "too_close_to_tell": 7}, "mean_difference": -0.601, "mean_absolute_difference_as_percent_of_the_mean_size": 12.0, "mean_absolute_difference_in_changes_between_members_as_percent_of_their_mean_size": 13.4}, "LDA against r²SCAN+rVV10": {"on_each_member's_sign": {"agree": 7, "disagree": 0}, "on_each_pair's_order": {"agree": 14, "disagree": 0, "too_close_to_tell": 7}, "mean_difference": -0.626, "mean_absolute_difference_as_percent_of_the_mean_size": 12.5, "mean_absolute_difference_in_changes_between_members_as_percent_of_their_mean_size": 28.0}, "HSE06 against r²SCAN+rVV10": {"on_each_member's_sign": {"agree": 7, "disagree": 0}, "on_each_pair's_order": {"agree": 13, "disagree": 0, "too_close_to_tell": 8}, "mean_difference": 1.13, "mean_absolute_difference_as_percent_of_the_mean_size": 22.6, "mean_absolute_difference_in_changes_between_members_as_percent_of_their_mean_size": 22.0}, "dielectric-dependent hybrid against r²SCAN+rVV10": {"on_each_member's_sign": {"agree": 7, "disagree": 0}, "on_each_pair's_order": {"agree": 15, "disagree": 0, "too_close_to_tell": 6}, "mean_difference": 1.65, "mean_absolute_difference_as_percent_of_the_mean_size": 33.0, "mean_absolute_difference_in_changes_between_members_as_percent_of_their_mean_size": 13.4}}}]}